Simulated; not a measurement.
{"formula": "NH4BAsO4F", "space_group": "Cc", "property": "lattice thermal conductivity", "of": {"temperature_K": 300}, "method": {"name": "the phonons' Boltzmann equation with three-phonon, four-phonon and isotope scattering, and wave-like tunnelling between branches, on forces from r²SCAN+rVV10", "program": "The DFT code, phono3py 4.13 and FourPhonon 1.3, with our own scripts for the force constants", "known_error": "In our tests near 300 K, some in PBEsol, crystals that were too anharmonic for this method or had imaginary modes came out at 0.3 to 4 times the measured value."}, "notes": ["The crystal is taken as perfectly ordered, and any mixing of its elements on one kind of site, as in a solid solution, would usually lower the conductivity, and greatly if their masses differ widely.", "An element's sites are numbered in the order in which the structure lists them.", "Wavevectors q are in the reciprocal axes of the conventional cell.", "The remaining notes are on the crystal's structure and ground state.", "The gap in r²SCAN+rVV10 is typically 20 to 30% too narrow, by our tests."], "caution": "Some of these results are doubtful; see the notes after them.", "values": {"conductivity_W_per_m_K": null}, "structure": {"cell": {"a": 4.404, "b": 8.079, "c": 12.468, "beta": 90.14}, "sites": [["N", "4a", 0, 0.1487, 0], ["H", "4a", 0.013, 0.2666, 0.032], ["H", "4a", 0.198, 0.0863, 0.0164], ["H", "4a", 0.3227, 0.4144, 0.5357], ["H", "4a", 0.4634, 0.3455, 0.4193], ["B", "4a", 0.3899, 0.3399, 0.8052], ["As", "4a", 0.397, 0.0174, 0.7223], ["O", "4a", 0.0164, 0.4695, 0.0975], ["O", "4a", 0.1179, 0.1286, 0.2226], ["O", "4a", 0.1658, 0.4736, 0.8169], ["O", "4a", 0.2236, 0.1896, 0.7729], ["F", "4a", 0.0249, 0.1777, 0.4064]], "relaxed_in": "r²SCAN+rVV10", "starting_structure": "a calculated one from the Materials Project"}, "ground_state": {"method": "r²SCAN+rVV10", "program": "dft", "energy_above_hull_meV_per_atom": 20, "magnetic_order": "none"}, "notes_on_the_results": {"notes": ["The conductivity isn't settled, since the calculation gives its phonons a mean width of 14.5% of their frequencies, which is too wide for the method, whose limit is 8%. That width may be the method's error, since the crystal has stiff bonds, with phonons up to 3499 cm⁻¹, and where such bonds swing, as in a molecular ion, this method can overstate four-phonon scattering. Without four-phonon scattering, whose calculated rates are unsure once they are so high, the mean width would be 2.3%. The fitted force constants give no imaginary phonon.", "Much of the heat would pass by tunnelling between modes, which this method overestimates in a crystal of weakly bound layers, chains or molecules. The solution itself came to 2.67 W/(m K), as a mean over directions. That and the figures below may be far off, and count as no values. In our tests, crystals that were too anharmonic mostly came out at 0.4 to 0.9 times their measured conductivities, but CuI at 4 times. The force constants were fitted to the forces in 142 randomly displaced supercells, with Born charges found by perturbation theory with r²SCAN.", "By direction, the solution came to 2.96 W/(m K) along a, 3.46 along b and 1.60 along c. The lowest isn't settled, since much of it is tunnelling between modes, which this method overestimates across weakly bound layers or chains.", "The heat capacity is 2.26 MJ/(m³ K). In displacements as large as classical thermal motion's, the cubic forces are 15% of the harmonic ones. The strongest bonds set that figure, which says little of a loosely held atom. Over all the modes, most of which carry little heat, the phonons' widths are on average 14.5% of their frequencies, and would be 2.3% without four-phonon scattering. Four-phonon collisions make 24% of the scattering of those that carry the heat.", "Half of the heat is carried by phonons below 59 cm⁻¹, and nine tenths below 163, in a spectrum that reaches 3499 and whose widest gap runs from 1744 to 3177. Half is carried by free paths of over 12 nm, in modes that hold 0.87% of the heat capacity. Half is carried by phonons that are faster than 2.7 km/s, and half by those that live longer than 4.4 ps. These medians follow whichever modes still carry the heat, so more scattering can raise them.", "By frequency, in steps of 50 cm⁻¹ from zero, the shares of the heat are 44, 37, 6, 5, 1 and 0%, with 5% above 300. By branch, counted from the lowest at each wavevector, the first 6 carry 15, 24, 25, 7, 12 and 5%, and the other 66 together 13%.", "These are the 8 modes with the largest shares of the heat on this mesh of 270 wavevectors, each with its number of equivalent wavevectors, its frequency, speed and lifetime, and their joint share: branch 3 at q = (0, 1/5, 0), ×2, 49 cm⁻¹, 5.6 km/s, 18 ps, 7.1%; branch 3 at q = (1/9, 0, 0), ×2, 42 cm⁻¹, 4.6 km/s, 18 ps, 5.2%; branch 2 at q = (0, 1/5, 0), ×2, 29 cm⁻¹, 3.4 km/s, 34 ps, 5.1%; branch 2 at q = (1/9, 0, 0), ×2, 30 cm⁻¹, 3.6 km/s, 25 ps, 4.2%; branch 1 at q = (0, 1/5, 1/3), ×4, 36 cm⁻¹, 2.8 km/s, 15 ps, 2.7%; branch 3 at q = (0, 0, 1/3), ×2, 40 cm⁻¹, 4.0 km/s, 9.6 ps, 2.3%; branch 5 at q = (0, 1/5, 1/3), ×4, 61 cm⁻¹, 4.0 km/s, 4.8 ps, 1.9%; branch 5 at q = (1/9, 1/5, 1/3), ×4, 76 cm⁻¹, 4.5 km/s, 4.2 ps, 1.7%. The modes nearest Γ also stand for the longer waves that the mesh misses, so their shares, and those of the lowest frequencies, depend on the mesh. The four-phonon rates are sampled at random, so the lifetime and share of a mode that is scattered mostly that way can be far off.", "It would be 28% higher without four-phonon scattering, 1% higher with one isotope of each element, and 1% lower by relaxation times, which treat every collision as resisting the flow. Tunnelling between modes gives 29% of it, or 0.77 W/(m K), which is left out of the shares of the heat above. Our own correction for the longest sound waves, which phono3py's mesh samples poorly, gives 13% of the conductivity. In grains of 100 nm, whose walls scatter every phonon, it is 2.25 W/(m K), or 84% as much. That includes 0.77 W/(m K) of tunnelling, which was calculated again with the walls' scattering added to the modes' widths. Of the heat in those grains, tunnelling aside, half is carried below 68 cm⁻¹ and nine tenths below 182, and the lowest three branches carry 56%. Tunnelling isn't calculated again for the mean values without four-phonon scattering and with one isotope of each element, but is held at 0.77 W/(m K).", "By the fitted force constants, the lowest optical mode at Γ is 53 cm⁻¹, moving the atoms mostly along a, with 45% of its kinetic energy on As and 40% on O (12% on O2 and 12% on O3); and the lowest mode of the waves that double the cell, at q = (0, 0, 1/2), is 34 cm⁻¹, with 43% of its kinetic energy on As and 36% on O (10% on O2). Under 40 cm⁻¹ the fit can be off by tens of cm⁻¹, and can hide a weak instability. A mode can be low because its atoms are heavy, so these shares needn't show which atom is held most loosely.", "At 300 K its phonons are strongly damped. Heat then also shifts their frequencies, which is left out, and can change the value by a third or more. The widths and the four-phonon share may be too high, and the conductivity too low, since the crystal has stiff bonds, with phonons up to 3499 cm⁻¹, and where such bonds swing, as in a molecular ion, this method can overstate four-phonon scattering. Hydrogen's zero-point motion is large, and its effect on the force constants is left out. In our test, r²SCAN gave LiH 1.5 times its measured conductivity, and NaH 3 times a pressed pellet's.", "A separate calculation of its harmonic spectrum, by frozen waves, found no imaginary mode at its own wavevectors."]}, "run_times": {"this_property": ["Drawing of randomly displaced supercells: 7 s on 4 vCPUs (AMD EPYC).", "r²SCAN+rVV10 single point, 114 runs: from 4 s (96 atoms, 4 k-points) to 17 s (120 atoms, 3 k-points) on 16 vCPUs, summing to 15 min.", "r²SCAN+rVV10 single point, 32 runs (72 atoms, 3 k-points): 7 to 16 s each on 4 vCPUs, summing to 5.8 min.", "r²SCAN DFPT permittivity and Born charges with their ground state (24 atoms, 50 k-points, further k-points of its own for the field's response): 19 s on 16 vCPUs (AMD EPYC).", "phono3py and FourPhonon, phonon Boltzmann transport with three-phonon scattering and randomly sampled four-phonon processes, after a fit of force constants to given forces (24 atoms, 270 three-phonon q-points): 20 min on 16 vCPUs (Intel Xeon).", "Together these used 9.7 vCPU-hours."]}}